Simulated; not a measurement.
{"formula": "SrIn2O4", "space_group": "Pnma", "property": "Seebeck coefficient against doping and temperature", "of": {"carriers": "holes"}, "method": {"name": "Boltzmann equation at a constant relaxation time, on r²SCAN's bands with spin–orbit coupling", "program": "The DFT code and BoltzTraP2 26.3.1", "known_error": "In our only tests with gaps over 1 eV in r²SCAN, on three oxides and TiCoSb, whose gaps reach 2.2 eV, it fell short of all 14 measured coefficients, typically by a third. Our checks add no k-points between the lines that a note describes, so a value can occasionally be off by several times what they show, above all where many bands cross near an edge, as in a supercell."}, "notes": ["Each mass is that of one parabolic band with as many holes and the same conductivity or Seebeck coefficient.", "The values without an axis are for grains of all orientations side by side.", "While one sign of carrier conducts, the coefficient depends on how the relaxation time changes with energy, and not on its length. The second set of values has scattering in proportion to the density of states, which in doped crystals missed measurements by more, nearly always falling short, and sometimes had the wrong sign.", "Doping only moves the Fermi level in the static crystal's bands, which is crude at 10²¹ per cm³. Phonon drag and polarons are left out, and whether the crystal can be so doped or so heated isn't calculated.", "The remaining notes are on the crystal's structure and ground state.", "The gap in r²SCAN is typically 20 to 30% too narrow, by our tests."], "caution": "Some of these results are doubtful; see the notes after them.", "values": {"net_doping_per_cm3": [1e+18, 1e+19, 1e+20, 1e+21], "seebeck_coefficient_microvolt_per_K": {"300 K": [802, 604, 406, 207], "600 K": [853, 655, 456, 258], "900 K": [885, 686, 488, 289]}, "seebeck_coefficient_with_scattering_by_density_of_states_microvolt_per_K": {"300 K": [784, 585, 388, 196], "600 K": [845, 647, 448, 250], "900 K": [878, 680, 482, 283]}, "seebeck_coefficient_by_axis_microvolt_per_K": {"a": {"300 K": [848, 649, 451, 252], "600 K": [902, 703, 505, 306], "900 K": [926, 728, 529, 330]}, "b": {"300 K": [808, 610, 412, 213], "600 K": [856, 658, 460, 260], "900 K": [887, 688, 490, 291]}, "c": {"300 K": [785, 587, 388, 189], "600 K": [826, 628, 429, 229], "900 K": [852, 654, 456, 256]}}, "conductivity_over_relaxation_time_1e18_per_ohm_m_s": {"300 K": [0.0067, 0.067, 0.66, 6.3], "600 K": [0.0047, 0.047, 0.47, 4.5], "900 K": [0.0037, 0.037, 0.36, 3.5]}, "conductivity_over_relaxation_time_by_axis_1e18_per_ohm_m_s": {"a": {"300 K": [0.0031, 0.031, 0.31, 3.2], "600 K": [0.0032, 0.032, 0.32, 3.2], "900 K": [0.0031, 0.031, 0.31, 3.1]}, "b": {"300 K": [0.0063, 0.063, 0.63, 6.0], "600 K": [0.0046, 0.046, 0.46, 4.5], "900 K": [0.0037, 0.037, 0.36, 3.5]}, "c": {"300 K": [0.011, 0.11, 1.1, 9.6], "600 K": [0.0063, 0.063, 0.62, 5.8], "900 K": [0.0042, 0.042, 0.42, 4.0]}}, "fermi_level_below_the_valence_band_top_eV": {"300 K": [-0.19, -0.13, -0.07, 0.0], "600 K": [-0.43, -0.31, -0.19, -0.06], "900 K": [-0.68, -0.5, -0.32, -0.14]}, "conductivity_mass_in_electron_masses": {"300 K": [4.2, 4.2, 4.2, 4.5], "600 K": [6.0, 6.0, 6.0, 6.3], "900 K": [7.7, 7.7, 7.7, 8.0]}, "seebeck_mass_in_electron_masses": {"300 K": [11, 11, 11, 10], "600 K": [8.1, 8.1, 8.1, 7.8], "900 K": [6.9, 6.9, 6.9, 6.7]}, "highest_power_factor_over_relaxation_time_1e10_W_per_m_K2_s": {"300 K": 27, "600 K": 30, "900 K": 30}, "doping_at_that_power_factor_per_cm3": {"300 K": 1e+21, "600 K": 1e+21, "900 K": 1e+21}, "seebeck_coefficient_at_that_power_factor_microvolt_per_K": {"300 K": 207, "600 K": 258, "900 K": 289}, "gap_of_these_bands_eV": 2.59}, "structure": {"cell": {"a": 9.85, "b": 3.276, "c": 11.531}, "sites": [["Sr", "4c", 0.2442, 0.25, 0.1526], ["In", "4c", 0.0695, 0.25, 0.3887], ["In", "4c", 0.0812, 0.25, 0.8939], ["O", "4c", 0.0805, 0.25, 0.5745], ["O", "4c", 0.2933, 0.25, 0.8334], ["O", "4c", 0.3792, 0.25, 0.5211], ["O", "4c", 0.4773, 0.25, 0.2828]], "relaxed_in": "r²SCAN", "starting_structure": "a measured one from the Crystallography Open Database"}, "ground_state": {"method": "r²SCAN", "program": "dft", "energy_above_hull_meV_per_atom": 0, "magnetic_order": "none"}, "notes_on_the_results": {"notes": ["The bands have a gap of 2.59 eV, against a gap of 2.59 eV without spin–orbit coupling.", "Within 0.3 eV of their top, the valence bands have maxima at a point near k = (0, 0.16, 0.33) (2 valleys), at a point near k = (0, 0.23, 0.5) (2 valleys), at the zone-boundary point k = (0.5, 0.5, 0) (one valley, 0.03 eV lower), at the zone-boundary point k = (0.5, 0.5, 0) (one valley, shared by 2 bands, 0.04 eV lower) and further off at other points. Here k is in the reciprocal axes of the conventional cell. Valleys with a barrier of under 15 meV between them count as one. Where two bands cross, the interpolation can make the crossing look like a valley.", "The sums count the calculated bands' states within 1.2 eV of the band edges, with BoltzTraP2's limit on the Fermi function's argument (fd._FD_XMAX) set to 60. For the second set, our script finds the mean squared velocity at each energy in bins of 0.005 meV, on up to eight randomly shifted k-meshes.", "BoltzTraP2 interpolated the bands from 756 k-points that symmetry leaves distinct, and misses further points near the edges by about 1 meV. The crystal's lattice planes lie up to 11.5 Å apart, so each k-point near a band edge was put on a line of 16 across the zone, at right angles to those planes. As a check, the sums were repeated with lines of half as many, and with a Fourier series that is smoother from one line to the next, each time with other random shifts. That changes the given tables of Seebeck coefficients and conductivities by 4% or less, with a coefficient's size taken as at least 86 μV/K and at most 500.", "The highest power factor is sought among the dopings of 10¹⁷ to 10²¹ per cm³ that give the coefficient the carriers' own sign, and leave the Fermi level within 0.5 eV of the gap. At 300, 600 and 900 K it is still rising at one of those limits."]}, "run_times": {"this_property": ["r²SCAN+SOC single point with band energies (28 atoms, 24 k-points, bands at 30 k-points): 61 s on 4 vCPUs (AMD EPYC 9R45).", "r²SCAN+SOC single point with band energies (28 atoms, 24 k-points, bands at 153 k-points): 7 s on one H100 GPU.", "r²SCAN+SOC single point with band energies, 5 runs (28 atoms, 24 k-points): from 94 s (bands at 38 k-points) to 22 min (bands at 145 k-points) on 16 vCPUs, summing to 42 min.", "BoltzTraP2, band interpolation and Boltzmann transport, 3 runs (28 atoms, 25 bands): from 26 s (411 irreducible k-points) to 38 s (756 irreducible k-points) on 4 vCPUs (AMD EPYC), summing to 90 s.", "BoltzTraP2, band interpolation and search for valleys (28 atoms, 25 bands, 181 irreducible k-points): 2 s on 4 vCPUs (Intel Xeon).", "Together these used 11 vCPU-hours and 7 s of an H100."]}}